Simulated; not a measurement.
{"formula": "LaZrCu2", "space_group": "P4/mmm", "property": "Bader charges", "method": {"name": "r²SCAN, with Bader's analysis of the density", "program": "our DFT code", "known_error": "In our tests on over 100 crystals, our DFT code's and VASP's mean charges of an element differed by 0.01 e in the median, and by about 0.3 e at most, in perchlorates, where our DFT code's match a calculation with all the electrons."}, "notes": ["A Bader charge is not an oxidation state: in a salt it's usually smaller, and in an alloy it also counts how the atoms share the space.", "Our own script averages the atoms' charges, and gives any maximum of the density on a bond between two like atoms of a non-metal or metalloid to those atoms.", "Electrons between the atoms, as in an electride, count as an atom's unless the density has a maximum there."], "caution": "The crystal's structure or ground state is in some doubt; see the notes after the results.", "structure": {"cell": {"a": 3.383, "c": 7.133}, "sites": [["La", "1a", 0, 0, 0], ["Zr", "1b", 0, 0, 0.5], ["Cu", "2h", 0.5, 0.5, 0.3066]], "relaxed_in": "r²SCAN", "starting_structure": "a calculated one from the Alexandria database"}, "values": {"mean_charges_e": {"La": 1.05, "Zr": 1.35, "Cu": -1.2}, "mean_basin_volumes_Å3": {"La": 24.2, "Zr": 15.7, "Cu": 20.9}}, "ground_state": {"method": "r²SCAN", "program": "our DFT code", "energy_above_hull_meV_per_atom": 73, "magnetic_order": "ferromagnetic"}, "notes_on_the_results": {"notes": ["The remaining notes are on the crystal's structure and ground state.", "DFT often gives a metal weak moments that the real one lacks, so this one's may not be real."]}, "run_times": {"this_property": ["Our DFT code, r²SCAN single point with Bader charges (4 atoms, 2,700 k-points, spin-polarised): 83 s on 4 vCPUs (AMD EPYC)."]}}